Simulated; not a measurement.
{"formula": "CsSbTeO6", "space_group": "Imma", "property": "band gap", "method": {"name": "HSE06, without phonons or spin–orbit coupling, but for the values that name the coupling", "program": "dft", "known_error": "In our tests on 31 oxides and halides of Zn, Cd, Ga, In, Ge, Sn or Sb, HSE06's gap was nearly always narrower than the measured one, by 0.55 eV on average."}, "notes": ["HSE06's band edges were sought on its k-mesh, at points where the ground state's bands lie at or near their edges, and where its own levels pointed to a narrower gap. So a place that symmetry doesn't fix is usually taken from those bands, and is only rough.", "The change that spin–orbit coupling makes to the gap is from HSE06 made self-consistent with it.", "Coordinates of k are in the reciprocal axes of the conventional cell."], "caution": "The crystal's structure or ground state is in some doubt; see the notes after the results.", "values": {"band_gap_eV": 2.62, "gap_type": "indirect", "valence_top_at": "near k = (0.63, 0.01, 0)", "conduction_bottom_at": "Γ", "least_direct_gap_eV": 3.0, "least_direct_gap_at": "Γ", "band_gap_with_spin_orbit_eV": 2.63, "least_direct_gap_with_spin_orbit_eV": 3.0}, "structure": {"cell": {"a": 7.211, "b": 7.256, "c": 10.246}, "sites": [["Cs", "4e", 0, 0.25, 0.6241], ["Sb", "4c", 0.25, 0.25, 0.25], ["Te", "4a", 0, 0, 0], ["O", "4e", 0, 0.25, 0.3225], ["O", "4e", 0, 0.25, 0.9316], ["O", "16j", 0.192, 0.0509, 0.1229]], "relaxed_in": "r²SCAN", "starting_structure": "a calculated one from the Materials Project"}, "ground_state": {"method": "r²SCAN", "program": "dft", "energy_above_hull_meV_per_atom": 0, "band_gap_eV": 1.61, "band_gap_with_spin_orbit_eV": 1.62, "magnetic_order": "none"}, "notes_on_the_results": {"notes": ["The remaining notes are on the crystal's structure and ground state.", "Learned potentials relaxed some other structures of this formula and put them higher, and DFT didn't calculate them, so one may still be lower."]}, "run_times": {"this_property": ["HSE06 single point with band energies, 2 runs (18 atoms): 18 s (16 k-points, bands at 1 k-point) and 65 s (48 k-points, bands at 5 k-points) on 16 vCPUs (Intel Xeon).", "HSE06+SOC single point with band energies (18 atoms, 16 k-points, bands at 1 k-point): 95 s on 16 vCPUs (Intel Xeon).", "Together these used 47 vCPU-minutes."]}}